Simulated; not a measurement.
{"formula": "Ce3CuGeS7", "space_group": "P6_3", "property": "a calculation that gave no result", "of": {"calculation": "a slab", "settings": {"faces": 3, "most_electrons": 3000, "hybrid_electrons": 1200, "states": true, "thickness": 12, "hybrid": true}, "face": "(1 0 -1 2)", "cut": "1 of 2"}, "method": {"name": "a slab, for the crystal as relaxed in r²SCAN", "program": "dft"}, "notes": ["The remaining notes are on the crystal's structure and ground state.", "r²SCAN leaves the 4f electron of trivalent Ce at the Fermi level, which can make an insulator a metal. A partly filled 4f shell has several states in r²SCAN, and a calculation can end in one that is up to 0.1 eV per atom above the lowest.", "r²SCAN can choose the wrong magnetic order, or give one to a crystal that really has none."], "caution": "Some of these results are doubtful; see the notes after them.", "structure": {"cell": {"a": 10.253, "c": 5.893}, "sites": [["Ce", "6c", 0.1285, 0.3569, 0], ["Cu", "2a", 0, 0, 0.032], ["Ge", "2b", "1/3", "2/3", 0.4169], ["S", "2b", "1/3", "2/3", 0.7883], ["S", "6c", 0.0896, 0.249, 0.5203], ["S", "6c", 0.1057, 0.5836, 0.2678]], "relaxed_in": "r²SCAN", "starting_structure": "a calculated one from the Materials Project"}, "ground_state": {"method": "r²SCAN", "program": "dft", "energy_above_hull_meV_per_atom": 0, "magnetic_order": "ferromagnetic", "kind_of_order_is_decided_in_this_method": false}, "notes_on_the_results": {"notes": ["Those differ slightly, which adds to the error of any difference between the runs, and can by itself fail a check.", "The slab of (1 0 -1 2) gave no values. A run needed more time or memory than it was given.", "The remaining notes are on the crystal's structure and ground state.", "The magnetic order is undecided, since the runs disagree on how the lowest states rank.", "Beside the open 4f shell of trivalent Ce, the gap in r²SCAN usually opens at the 4f levels, and one of this size was typically a third of HSE06's in our tests."]}, "run_times": {"this_calculation": ["The learned potential PET-OMat, first guess at the structure, which DFT may not use (24 atoms): 7 s on 4 vCPUs (Intel Xeon).", "The learned potential PET-OMat, screening and relaxations of candidate slabs, 5 runs: from 49 s (at most 96 atoms, 1 face) to 4.1 min (at most 96 atoms, 12 faces) on 16 vCPUs, summing to 9.8 min.", "r²SCAN single point, with its SCF unconverged, 2 runs (spin-polarised, cell with vacuum): 22 min (48 atoms, 15 k-points) and 55 min (72 atoms, 9 k-points) on 16 vCPUs (AMD EPYC).", "r²SCAN single point, unfinished, 2 runs (spin-polarised, cell with vacuum): 5.0 h (72 atoms, 9 k-points) and 5.0 h (144 atoms, 6 k-points) on 32 vCPUs (AMD EPYC).", "r²SCAN relaxation in a fixed cell, with its SCF unconverged, 2 runs (12 k-points, spin-polarised, cell with vacuum): 19 min (48 atoms) and 44 min (72 atoms) on 16 vCPUs (AMD EPYC).", "r²SCAN relaxation in a fixed cell (48 atoms, 12 k-points, spin-polarised, cell with vacuum, 6 steps): 1.8 h on 32 vCPUs (AMD EPYC).", "r²SCAN single point (48 atoms, 15 k-points, spin-polarised, cell with vacuum): 42 min on 32 vCPUs (AMD EPYC).", "r²SCAN single point (24 atoms, 60 k-points, spin-polarised): 19 min on 16 vCPUs (AMD EPYC).", "r²SCAN relaxation in a fixed cell, unfinished (72 atoms, 12 k-points, spin-polarised, cell with vacuum): 5.0 h on 32 vCPUs (AMD EPYC).", "r²SCAN single point, 7 runs (spin-polarised): from 2.9 min (24 atoms, 63 k-points) to 71 min (120 atoms, 9 k-points, cell with vacuum) on 16 vCPUs (AMD EPYC), summing to 3.5 h.", "r²SCAN single point, 3 runs (spin-polarised, cell with vacuum): from 63 min (144 atoms, 18 k-points) to 1.9 h (120 atoms, 30 k-points) on 32 vCPUs, summing to 4.1 h.", "r²SCAN single point with band energies (24 atoms, 45 k-points, bands at 1 k-point, spin-polarised): 7.8 min on 16 vCPUs (AMD EPYC).", "r²SCAN single point with band energies (24 atoms, 16 k-points, bands at 1 k-point, spin-polarised): 26 min on 4 vCPUs (AMD EPYC).", "HSE06 single point with band energies (24 atoms, 16 k-points, bands at 2 k-points, spin-polarised): 49 min on 16 vCPUs (AMD EPYC).", "Together these used 811 vCPU-hours."]}}